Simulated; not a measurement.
{"subject": "A step of wet etching: the Si–N bond of Si(NH₂)₂F–NHSiH₃, attacked in water by OH⁻, with no further water molecules", "context": "The cluster is a free molecule that stands for one site of silicon nitride, with no lattice to hold it. The etchant is met in TMAH, KOH and ammonia baths. Clusters and etchants are crossed systematically, so this needn't be a workable etch, and one step's rate isn't a film's etch rate.", "cluster_smiles": "N[Si:1](N)(F)[NH:2][SiH3]", "etchant_smiles": "[OH-:3]", "numbered_atoms": "1 is the centre, 2 leaves it, and 3 or an atom like it attacks. Protons on N, O, S and halogens are free to move, so the names are of the starting forms.", "total_charge": -1, "method": {"search": "A learned potential (OrbMol-v2), with a correction for the solvent that we fitted to DFT, searched at random for the complexes, intermediates and saddles, with protons passing directly or by way of the other molecules. It kept only paths on which the named etchant breaks the named bond, though a water may bind the centre too, and which leave the cluster's other bonds whole. So an attack by another of the molecules, on another bond or on a capping group may be faster. Most of that search ran on a quicker network that we taught to copy the potential, which then refined the lowest. All structures are closed shells, so no path by way of radicals, or of the solid's own electrons and holes, was searched.", "structures_and_vibrations": "B3LYP-D4 in PySCF, in a C-PCM continuum of water with SMD's radii (but at least 2 Å for metals), then converged the lowest candidates, followed each saddle downhill to both its ends by relaxations in short steps, and gave the vibrations, by differences of its forces. Its basis is def2-SVP on H to F, and def2-TZVP on heavier atoms without the main groups' f functions, with diffuse functions on N, chalcogens and halogens. Every structure, vibration and energy here is from DFT or beyond. ", "energies": "Final energies are single points by PySCF, in the def2-TZVPD basis with density fitting, in SMD's continuum of water at 25 °C, with SMD18's radii for Br and I and at least 2 Å for each metal. Elements past Kr have def2's scalar-relativistic core potentials, and there is no other relativity, no spin–orbit coupling and no counterpoise correction. The second continuum is C-PCM, with 1.2 times the van der Waals radii (1.32 Å for H, and at least 2.4 Å for metals) and no surface tensions. The values in a vacuum are on the same structures. There most ions with two or more negative charges don't bind their last electrons, which only the basis holds in. CCSD(T) is a composite estimate of its basis limit in a vacuum, with ωB97M-V's solvation energy added: Hartree–Fock in quadruple zeta, MP2's correlation extrapolated from triple and quadruple zeta (both by PySCF), and Psi4's DLPNO-CCSD(T) less its local MP2 in triple zeta, with its normal cut-offs, but for a tight one on pairs and looser ones on triples. The bases are jun-cc-pV(n+d)Z for H, B to F and Al to Cl, cc-pwCVnZ for the d block, and aug-cc-pwCVnZ less its highest diffuse shell for the heavier p block, with core potentials from Cu on. The d block's outer cores and the heavier p block's d shells are correlated, and other cores are frozen. On 14 small reactions of ours, the local approximation was 0.014 eV (0.6% of their mean size) from canonical CCSD(T) on average, and at most 0.04 eV (3%), and bound every complex a little too weakly.", "charges_and_bond_orders": "Charges, Wiberg's bond orders (both in intrinsic atomic orbitals) and frontier levels are ωB97M-V's in SMD. Atoms are numbered by their lines in that point's own structure, and angles are in degrees.", "free_energies": "A free energy adds to each method's energy the zero-point and thermal terms of a rigid rotor and harmonic oscillator, with Grimme's free-rotor entropy for soft modes, at 1 mol/L. Each state is the lowest arrangement that was found for it, with no symmetry number or entropy of conformers, so values are for one bond. Changes of conformer and of hydrogen bonds, the moves of protons away from an intermediate's centre or within the reactants' and products' complexes, and a metal's uptake of water are all taken to be fast.", "barriers_and_rates": "The barrier is the largest rise in free energy along the path, from the separate reactants, their complex, or any intermediate that is reached before that rise's top. B3LYP-D4, with estimated thermal terms, judges which minima off the path are so reached. But where such a minimum seemed deep enough to raise the barrier, and its way in lay within about 30 kJ/mol of that top, ωB97M-V at 25 °C settles it for all methods. Every method's barrier is along the path that is lowest by ωB97M-V, which needn't be its own lowest. Rates are Eyring's, with no tunnelling or recrossing. The continuum is that of pure water at 25 °C at every temperature, which is a rough stand-in for a hot or concentrated bath, and its own entropy is counted in the energy. Bringing molecules together costs a gas's entropy here, so a barrier from the separate reactants probably grows too fast with temperature, by roughly 15 kJ/mol in 100 K, and these rates give no reliable activation energy."}, "known_errors": "These calculations missed their check against measurements, in every method. On 31 measured rates of molecules in water, ωB97M-V's barriers are 13 kJ/mol (17%) off on average, which is over a hundredfold in rate. It orders 49 of 53 clearly different pairs of molecules' rates rightly, but its differences are about as far off as the measured ones are large. Against 19 etch rates of Si, Ge and their compounds, each taken as one site's barrier, it's 27 kJ/mol (30%) off, and orders only 16 of 21 clear pairs rightly, so it doesn't predict selectivities. Its 22 activation energies are 30 kJ/mol (51%) too low on average. No molecule tested an oxidation, fluoride's attack on Si, or any bond of Si or Ge but Si–O, and nothing tested HfO₂, ZrO₂, a low-k film or any III–V compound but AlN. For Si–N bonds, ωB97M-V's barriers are 38 kJ/mol (40%) too low on average against six etch rates of silicon nitride, and they wrongly make it faster than silica in dilute HF. The continuum alone hydrates a small ion too weakly, so with few waters the separate reactants lie too high, by tens of kJ/mol where there are none, and the levels above them are too low. The barrier can still be much higher, with so little water to carry a proton or hydrate the group that leaves. Water's own path also runs in such a bath, so a barrier above water's doesn't mean that this etchant slows the step. In our own tests, three new searches in place of the one, with an earlier and less thorough way of following them up, moved 102 barriers by 4 kJ/mol (6%) on average, 13 of them by over 10, and by at most 26. Converging and vibrating the structures again in a triple-zeta basis on every atom moved 21 smaller cases' barriers by 1.2 kJ/mol (1.4%) on average, and by at most 4. The forces leave out the grid's response. Adding it, on a finer grid, moved 34 structures' free energies by 0.3 kJ/mol on average (0.4% of a typical barrier), and by at most 3.", "separate_reactants": {"about": "The zero of every level is the cluster alone at 1 mol/L, and the etchant together with its waters at 1 mol/L, each in the continuum.", "cluster": {"centre": "Si2", "centre's_charge": 1.85, "centre's_neighbours": [{"atoms": "Si2–N5", "group": "NH(Si), which leaves", "length_ang": 1.715, "bond_order": 0.76, "charge": -1.21, "hydrogen_bonds_accepted": 0}, {"atoms": "Si2–N1", "group": "NH₂", "length_ang": 1.704, "bond_order": 0.82, "charge": -1.06, "hydrogen_bonds_accepted": 0, "angle_from_the_leaving_atom": 121}, {"atoms": "Si2–N3", "group": "NH₂", "length_ang": 1.691, "bond_order": 0.86, "charge": -1.05, "hydrogen_bonds_accepted": 0, "angle_from_the_leaving_atom": 106}, {"atoms": "Si2–F4", "group": "F", "length_ang": 1.635, "bond_order": 0.59, "charge": -0.6, "hydrogen_bonds_accepted": 0, "angle_from_the_leaving_atom": 104}], "highest_filled_eV": -9.524, "lowest_empty_eV": 0.815}, "etchant_with_its_waters": {"molecules": "OH⁻", "highest_filled_eV": -9.125}}, "mechanism": "associative: the centre takes a new group, and the bond breaks afterwards", "lowest_path_found": [{"point": "the reactants' complex", "molecules": "Si₂H₇N₃F⁻ + H₂O", "free_energy_at_25_C_kJ_per_mol": {"ωB97M-V": 3.4, "PBE0-D3(BJ)": -2.8, "r²SCAN-D4": -6.8, "LC-ωPBE-D3(BJ)": 9.3, "CCSD(T)": 0.3, "ωB97M-V in C-PCM": -26.5}, "energy_without_thermal_terms_by_ωB97M-V_kJ_per_mol": -26.2, "centre": "Si2", "centre's_charge": 1.78, "centre's_neighbours": [{"atoms": "Si2–N5", "group": "N(Si), which leaves", "length_ang": 1.655, "bond_order": 0.99, "charge": -1.4, "hydrogen_bonds_accepted": 1}, {"atoms": "Si2–N1", "group": "NH₂", "length_ang": 1.733, "bond_order": 0.77, "charge": -1.07, "hydrogen_bonds_accepted": 0, "angle_from_the_leaving_atom": 122}, {"atoms": "Si2–N3", "group": "NH₂", "length_ang": 1.72, "bond_order": 0.79, "charge": -1.07, "hydrogen_bonds_accepted": 0, "angle_from_the_leaving_atom": 113}, {"atoms": "Si2–F4", "group": "F", "length_ang": 1.662, "bond_order": 0.55, "charge": -0.63, "hydrogen_bonds_accepted": 0, "angle_from_the_leaving_atom": 107}]}, {"point": "saddle 1", "what": "Between the two ends of its descents, Si2–O7 forms.", "unstable_mode_per_cm": "164i", "that_mode_mostly_changes": ["Si2–O7"], "free_energy_at_25_C_kJ_per_mol": {"ωB97M-V": 31.6, "PBE0-D3(BJ)": 36.3, "r²SCAN-D4": 30.0, "LC-ωPBE-D3(BJ)": 39.0, "CCSD(T)": 35.0, "ωB97M-V in C-PCM": 19.7}, "energy_without_thermal_terms_by_ωB97M-V_kJ_per_mol": 0.0, "centre": "Si2", "centre's_charge": 1.83, "centre's_neighbours": [{"atoms": "Si2–N5", "group": "NH(Si), which leaves", "length_ang": 1.723, "bond_order": 0.75, "charge": -1.2, "hydrogen_bonds_accepted": 0}, {"atoms": "Si2–N1", "group": "NH₂", "length_ang": 1.706, "bond_order": 0.83, "charge": -1.06, "hydrogen_bonds_accepted": 0, "angle_from_the_leaving_atom": 116}, {"atoms": "Si2–N3", "group": "NH₂", "length_ang": 1.711, "bond_order": 0.81, "charge": -1.05, "hydrogen_bonds_accepted": 0, "angle_from_the_leaving_atom": 109}, {"atoms": "Si2–F4", "group": "F", "length_ang": 1.662, "bond_order": 0.55, "charge": -0.63, "hydrogen_bonds_accepted": 0, "angle_from_the_leaving_atom": 105}, {"atoms": "Si2–O7", "group": "OH", "length_ang": 2.744, "bond_order": 0.11, "charge": -1.22, "hydrogen_bonds_accepted": 0, "angle_from_the_leaving_atom": 83}]}, {"point": "intermediate 1", "what": "an adduct", "molecules": "Si₂H₉N₃OF⁻", "free_energy_at_25_C_kJ_per_mol": {"ωB97M-V": -44.4, "PBE0-D3(BJ)": -38.8, "r²SCAN-D4": -47.4, "LC-ωPBE-D3(BJ)": -38.4, "CCSD(T)": -44.1, "ωB97M-V in C-PCM": -75.2}, "energy_without_thermal_terms_by_ωB97M-V_kJ_per_mol": -91.4, "centre": "Si2", "centre's_charge": 1.77, "centre's_neighbours": [{"atoms": "Si2–N5", "group": "NH(Si), which leaves", "length_ang": 1.763, "bond_order": 0.68, "charge": -1.19, "hydrogen_bonds_accepted": 0}, {"atoms": "Si2–N1", "group": "NH₂", "length_ang": 1.755, "bond_order": 0.75, "charge": -1.06, "hydrogen_bonds_accepted": 0, "angle_from_the_leaving_atom": 121}, {"atoms": "Si2–N3", "group": "NH₂", "length_ang": 1.755, "bond_order": 0.74, "charge": -1.06, "hydrogen_bonds_accepted": 0, "angle_from_the_leaving_atom": 121}, {"atoms": "Si2–F4", "group": "F", "length_ang": 1.804, "bond_order": 0.4, "charge": -0.68, "hydrogen_bonds_accepted": 0, "angle_from_the_leaving_atom": 87}, {"atoms": "Si2–O7", "group": "OH", "length_ang": 1.779, "bond_order": 0.55, "charge": -0.99, "hydrogen_bonds_accepted": 0, "angle_from_the_leaving_atom": 91}]}, {"point": "saddle 2", "what": "Between the two ends of its descents, Si2–N5 breaks and H16 moves from O7 to N5.", "unstable_mode_per_cm": "193i", "that_mode_mostly_changes": ["N5–H16", "Si2–N5"], "free_energy_at_25_C_kJ_per_mol": {"ωB97M-V": 29.1, "PBE0-D3(BJ)": 26.7, "r²SCAN-D4": 17.7, "LC-ωPBE-D3(BJ)": 39.3, "CCSD(T)": 28.8, "ωB97M-V in C-PCM": -3.1}, "energy_without_thermal_terms_by_ωB97M-V_kJ_per_mol": -5.6, "centre": "Si2", "centre's_charge": 1.86, "centre's_neighbours": [{"atoms": "Si2–N5", "group": "NH(Si), which leaves", "length_ang": 2.645, "bond_order": 0.15, "charge": -1.25, "hydrogen_bonds_accepted": 1}, {"atoms": "Si2–N1", "group": "NH₂", "length_ang": 1.722, "bond_order": 0.78, "charge": -1.07, "hydrogen_bonds_accepted": 0, "angle_from_the_leaving_atom": 85}, {"atoms": "Si2–N3", "group": "NH₂", "length_ang": 1.722, "bond_order": 0.78, "charge": -1.06, "hydrogen_bonds_accepted": 0, "angle_from_the_leaving_atom": 87}, {"atoms": "Si2–F4", "group": "F", "length_ang": 1.653, "bond_order": 0.56, "charge": -0.62, "hydrogen_bonds_accepted": 0, "angle_from_the_leaving_atom": 169}, {"atoms": "Si2–O7", "group": "OH", "length_ang": 1.649, "bond_order": 0.74, "charge": -0.99, "hydrogen_bonds_accepted": 0, "angle_from_the_leaving_atom": 68}], "other_changing_bonds": [{"atoms": "N5–H16", "length_ang": 1.627, "bond_order": 0.18}, {"atoms": "O7–H16", "length_ang": 1.033, "bond_order": 0.64}]}, {"point": "the products' complex", "molecules": "SiH₄N₂OF⁻ + SiH₅N", "free_energy_at_25_C_kJ_per_mol": {"ωB97M-V": -54.4, "PBE0-D3(BJ)": -53.2, "r²SCAN-D4": -60.6, "LC-ωPBE-D3(BJ)": -48.0, "CCSD(T)": -54.2, "ωB97M-V in C-PCM": -75.8}, "energy_without_thermal_terms_by_ωB97M-V_kJ_per_mol": -90.9, "centre": "Si2", "centre's_charge": 1.81, "centre's_neighbours": [{"atoms": "Si2–N5", "group": "NH₂(Si), which leaves", "length_ang": 3.657, "bond_order": 0, "charge": -1.06, "hydrogen_bonds_accepted": 0}, {"atoms": "Si2–N1", "group": "NH₂", "length_ang": 1.733, "bond_order": 0.75, "charge": -1.08, "hydrogen_bonds_accepted": 0}, {"atoms": "Si2–N3", "group": "NH₂", "length_ang": 1.716, "bond_order": 0.77, "charge": -1.07, "hydrogen_bonds_accepted": 0}, {"atoms": "Si2–F4", "group": "F", "length_ang": 1.664, "bond_order": 0.54, "charge": -0.63, "hydrogen_bonds_accepted": 0}, {"atoms": "Si2–O7", "group": "O", "length_ang": 1.579, "bond_order": 1.05, "charge": -1.21, "hydrogen_bonds_accepted": 1}]}], "barrier": {"at_25_C_kJ_per_mol": {"ωB97M-V": 73.5, "PBE0-D3(BJ)": 65.5, "r²SCAN-D4": 65.1, "LC-ωPBE-D3(BJ)": 77.8, "CCSD(T)": 72.9, "ωB97M-V in C-PCM": 72.1}, "range_over_the_methods_kJ_per_mol": 12.7, "that_range_as_percent_of_ωB97M-V's_barrier": 17, "by_ωB97M-V_it_runs": "from intermediate 1 to saddle 2", "its_parts_by_ωB97M-V_kJ_per_mol": {"energy_in_a_vacuum": 78.9, "the_continuum": 6.9, "zero_point_energy": -9.9, "thermal_enthalpy": 0.2, "minus_T_times_entropy": -2.7}, "the_same_rise_by_the_structures'_B3LYP-D4_kJ_per_mol": 69.8}, "rates": [{"celsius": 25, "barrier_by_ωB97M-V_kJ_per_mol": 73.5, "log10_of_the_rate_per_second_with_1_mol_per_L_of_etchant": {"ωB97M-V": -0.1, "PBE0-D3(BJ)": 1.3, "r²SCAN-D4": 1.4, "LC-ωPBE-D3(BJ)": -0.8, "CCSD(T)": 0.0, "ωB97M-V in C-PCM": 0.2}}, {"celsius": 80, "barrier_by_ωB97M-V_kJ_per_mol": 73.3, "log10_of_the_rate_per_second_with_1_mol_per_L_of_etchant": {"ωB97M-V": 2.0, "PBE0-D3(BJ)": 3.2, "r²SCAN-D4": 3.3, "LC-ωPBE-D3(BJ)": 1.4, "CCSD(T)": 2.1, "ωB97M-V in C-PCM": 2.2}}], "net_reaction": {"about": "That bond's reaction with the neutral reagent, between separate molecules in the continuum with no explicit water, each at 1 mol/L but for water, which is pure. Against eight measured equilibria, ωB97M-V's net reactions are 28 kJ/mol (109%) too favourable for the four in which HF replaces a borate's OH, and 6 (47%) off on average for the rest.", "smiles": "N[Si](N)(F)N[SiH3] + O >> N[SiH3] + N[Si](N)(O)F", "free_energy_at_25_C_kJ_per_mol": {"ωB97M-V": -39.7, "PBE0-D3(BJ)": -36.4, "r²SCAN-D4": -41.8, "LC-ωPBE-D3(BJ)": -35.8, "CCSD(T)": -38.2, "ωB97M-V in C-PCM": -43.9}, "energy_without_thermal_terms_by_ωB97M-V_kJ_per_mol": -24.5}, "starts_in_the_search": 11602, "series": ["Si–NHSiH₃, with NH₂ or F on the centre, in which what changes is the number of F groups on the centre", "Si(NH₂)₂F–NHSiH₃ with each etchant"], "structures_ang": {"the separate cluster": ["N 1.978 -0.869 -0.623", "Si 0.960 0.347 0.002", "N 0.680 -0.005 1.632", "F 1.819 1.703 -0.305", "N -0.572 0.676 -0.695", "Si -2.114 -0.007 -0.296", "H 1.685 -1.843 -0.571", "H 2.507 -0.700 -1.476", "H 1.382 -0.459 2.212", "H -0.009 0.494 2.191", "H -0.570 1.290 -1.511", "H -3.070 0.368 -1.366", "H -2.635 0.493 1.004", "H -2.042 -1.488 -0.196"], "the reactants' complex": ["N -1.111 -1.933 -0.914", "Si -0.789 -0.256 -0.619", "N -2.248 0.359 0.053", "F -0.648 0.297 -2.179", "N 0.564 0.248 0.191", "Si 1.442 -0.348 1.482", "O 1.466 2.629 -0.664", "H -1.383 -2.497 -0.110", "H -0.430 -2.453 -1.466", "H -3.140 0.224 -0.420", "H -2.232 1.248 0.548", "H 1.127 1.715 -0.349", "H 0.857 -0.090 2.845", "H 2.810 0.260 1.553", "H 1.678 -1.833 1.473", "H 2.035 2.432 -1.423"], "saddle 1": ["N -0.616 1.539 -1.683", "Si 0.334 0.437 -0.793", "N 1.536 0.885 0.339", "F 1.314 -0.090 -2.028", "N -0.479 -0.971 -0.224", "Si 0.011 -2.033 1.045", "O -1.137 1.686 1.157", "H -0.729 1.423 -2.687", "H -1.420 1.964 -1.232", "H 1.222 1.446 1.126", "H 2.445 1.188 -0.005", "H -1.393 -1.160 -0.634", "H -0.908 -3.201 1.043", "H 1.401 -2.522 0.852", "H -0.046 -1.411 2.396", "H -1.533 0.821 1.329"], "intermediate 1": ["N 0.095 -1.369 -1.657", "Si 0.504 -0.402 -0.251", "N 2.129 0.251 -0.144", "F 0.050 1.059 -1.208", "N -0.738 0.083 0.903", "Si -1.748 1.459 0.793", "O 0.901 -1.825 0.739", "H -0.454 -0.950 -2.402", "H -0.168 -2.342 -1.520", "H 2.284 1.230 -0.367", "H 2.720 -0.039 0.631", "H -0.864 -0.514 1.717", "H -1.035 2.768 0.808", "H -2.636 1.457 1.994", "H -2.654 1.485 -0.390", "H 1.614 -2.351 0.353"], "saddle 2": ["N 1.231 1.917 0.351", "Si 1.290 0.237 0.725", "N 0.081 -0.502 1.704", "F 2.538 0.235 1.809", "N -0.405 -0.027 -1.289", "Si -1.739 -1.055 -1.270", "O 1.905 -0.703 -0.482", "H 1.441 2.564 1.111", "H 0.434 2.254 -0.183", "H -0.894 -0.388 1.441", "H 0.184 -0.398 2.713", "H -0.540 0.862 -1.775", "H -2.464 -1.243 -2.575", "H -1.311 -2.424 -0.846", "H -2.850 -0.703 -0.310", "H 1.099 -0.626 -1.124"], "the products' complex": ["N -2.105 0.919 0.442", "Si -1.681 -0.597 -0.281", "N -0.696 -0.190 -1.626", "F -3.184 -1.078 -0.812", "N 1.704 -0.811 1.085", "Si 2.168 0.689 0.390", "O -1.053 -1.764 0.579", "H -2.884 0.931 1.098", "H -1.340 1.474 0.823", "H -0.089 -0.883 -2.055", "H -0.961 0.534 -2.289", "H 2.394 -1.560 1.138", "H 1.094 1.684 0.634", "H 2.459 0.694 -1.074", "H 3.415 1.148 1.062", "H 0.762 -1.190 0.885"]}, "run_times": ["search by a learned potential (OrbMol-v2) plus a model of solvation, 2 runs (14 to 16 atoms): 185 to 768 s each on 16 vCPUs (AMD EPYC).", "convergence of saddles, with the descents to their ends, by B3LYP-D4 in C-PCM water, in PySCF, 2 runs (16 atoms): 479 to 506 s each on 4 vCPUs (AMD EPYC).", "relaxation of the lowest candidates by B3LYP-D4 in C-PCM water, in PySCF, 8 runs (2 to 16 atoms): 13 to 303 s each on 4 vCPUs (AMD EPYC, Intel Xeon).", "vibrations by B3LYP-D4 in C-PCM water, in PySCF, 6 runs (14 to 16 atoms): 139 to 186 s each on 16 vCPUs (AMD EPYC).", "search by a learned potential (OrbMol-v2) plus a model of solvation, 4 runs (2 to 10 atoms): 10 to 41 s each on 4 vCPUs (AMD EPYC).", "vibrations by B3LYP-D4 in C-PCM water, in PySCF, 4 runs (2 to 10 atoms): 4 to 106 s each on 4 vCPUs (AMD EPYC).", "def2-TZVPD single points in PySCF, in four functionals in SMD water, and in ωB97M-V also in C-PCM and a vacuum, 10 runs (2 to 16 atoms): 11 to 278 s each on 4 vCPUs (AMD EPYC)."]}